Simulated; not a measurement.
{"formula": "Ba4B11O20F", "space_group": "Cmc2_1", "property": "the gap and the moments in a hybrid functional", "method": {"name": "a hybrid functional, starting from the crystal as relaxed in r²SCAN", "program": "dft", "settings": {"hybrid": "r2SCAN0"}, "run_in": "r²SCAN0", "as_run": ["The DFT code calculated the crystal as relaxed in r²SCAN, with no atom moved, in r²SCAN0, which has 25% exact exchange at every range, with the rest of exchange and correlation from r²SCAN."], "in_general": "Bands and any moments are made self-consistent in the hybrid from the ground state's magnetic order, with atoms held and without spin–orbit coupling. The less a crystal screens, the more exact exchange it needs. In our tests against 125 nonmagnetic solids' measured gaps, HSE06 was mostly nearer where PBE0 gave under 5 eV, which averaged 0.5 too wide. PBE0 was nearer above. Beyond 6.5 eV both fell short. The DFT code gives the levels and the moments, and our own scripts find the band edges among them."}, "notes": ["The DFT code calculated the crystal as relaxed in r²SCAN, with no atom moved, in r²SCAN0, which has 25% exact exchange at every range, with the rest of exchange and correlation from r²SCAN."], "structure": {"cell": {"a": 18.841, "b": 10.727, "c": 8.648}, "sites": [["Ba", "4a", 0, 0.0845, 0], ["Ba", "4a", 0, 0.3283, 0.3689], ["Ba", "8b", 0.1728, 0.2519, 0.7037], ["B", "4a", 0, 0.3279, 0.7795], ["B", "8b", 0.0652, 0.4167, 0.0112], ["B", "8b", 0.148, 0.2536, 0.1033], ["B", "8b", 0.1627, 0.0993, 0.3143], ["B", "8b", 0.1798, 0.032, 0.0493], ["B", "8b", 0.19, 0.4671, 0.0295], ["O", "4a", 0, 0.2421, 0.6663], ["O", "4a", 0, 0.4761, 0.0544], ["O", "8b", 0.063, 0.369, 0.8481], ["O", "8b", 0.08, 0.3129, 0.1144], ["O", "8b", 0.1224, 0.4878, 0.5188], ["O", "8b", 0.1425, 0.1435, 0.0029], ["O", "8b", 0.1535, 0.0794, 0.4688], ["O", "8b", 0.1652, 0.0014, 0.214], ["O", "8b", 0.1713, 0.2185, 0.262], ["O", "8b", 0.203, 0.3409, 0.0395], ["O", "8b", 0.2434, 0.4471, 0.5291], ["F", "4a", 0, 0.0888, 0.2957]], "relaxed_in": "r²SCAN", "starting_structure": "a measured one from the Crystallography Open Database"}, "values": {"band_gap_by_r²SCAN0_in_eV": 7.74}, "notes_on_the_results": {"notes": ["Band gap (r²SCAN0): 7.74 eV, direct, at Γ. The valence bands are as high at a point near k = (0.08, 0.06, 0.28), to within 0.01 eV. r²SCAN's own gap is 5.59 eV, and direct. Here k is in the reciprocal axes of the conventional cell."]}, "run_times": {"this_calculation": ["r²SCAN0 single point with band energies (72 atoms, 9 k-points, bands at 6 k-points): 94 s on 32 vCPUs (AMD EPYC)."]}}